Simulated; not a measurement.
{"reaction": "TiCp(NMe2)3 + H2O → TiCp(NMe2)2(OH) + HNMe2", "what": "Exchange of NMe2 in (cyclopentadienyl)tris(dimethylamido)titanium with H2O, in the gas", "ligands": {"Cp": "cyclopentadienyl", "NMe2": "dimethylamido", "OH": "hydroxo"}, "about": "Each species is calculated as one uncharged molecule in vacuum, in its lowest form found, whatever its form in a real solid, liquid or vapour. Molecules are chosen to fill series, and some have never been made.", "series": ["Exchange of NMe2 in MCp(NMe2)3 with H2O, in the gas", "Exchange of NMe2 in TiCp(NMe2)3 with a co-reactant, in the gas"], "method": {"program": "The DFT code, in Gaussian basis sets, with all electrons and scalar relativity (X2C).", "structures": "Shapes, conformers and spins were searched with the learned potential OrbMol-v2. The lowest few of each spin were then relaxed in PBE0-D3(BJ), which also gave the harmonic vibrations. That used x2c-TZVPPall on C and H, and the energies' basis on other atoms.", "energies": "Single points on those structures, each with a search for lower electronic states, in x2c-TZVPPall (quadruple zeta from K on) with added diffuse functions, and with no counterpoise correction. Open shells are unrestricted, and so is a singlet where that lowers it. Each species has the spin that is lowest in ωB97M-V, which is the main method. ωB97M(2) is a double hybrid.", "CCSD(T)": "On restricted Hartree–Fock orbitals, in x2c-TZVPPall, plus MP2's change on going to x2c-QZVPPall with added diffuse functions. Hf to Hg instead have cc-pwCVTZ-PP and cc-pwCVQZ-PP, with core potentials. The valence is correlated, with any shells just under it, and the rest is frozen. It isn't extrapolated to a complete basis.", "thermal_terms": "An ideal gas at 1 bar, of rigid rotors with PBE0-D3(BJ)'s unscaled harmonic vibrations. The entropy of modes under about 100 cm⁻¹ is damped by Grimme's formula. Only one conformer counts, so entropies and free energies of floppy molecules are rough. All the methods share these terms, and the spin–orbit shift.", "charges_and_bond_orders": "Intrinsic charges and spin populations come from the DFT code's own form of intrinsic atomic orbitals, and bond orders are Wiberg–Mayer indices in similar orbitals.", "spin_orbit_coupling": "Only degenerate radicals' first-order lowering is counted, from their PBE0 orbitals, or for a free atom from the DFT code's built-in PBE atom."}, "check_against_measurements": "This reaction counts as unchecked, as the check had too few cases like it. On 30 measured exchange enthalpies (nearly all the mean, per ligand, of replacing all of a centre's halides, methyls or hydrides with HF or water), ωB97M-V is off by a mean of 5 kJ/mol (11%), and passes the marks that were set beforehand.", "check_of_the_search": "Of 139 random reactions that were searched again, with 2.5 times the effort and other random starts, 0 of 263 species and 2 of 32 saddles came out over 4 kJ/mol lower. The largest fall in a barrier was 41 kJ/mol (13%). The reaction enthalpies moved by a mean of 0.1 kJ/mol (0.04%). That leaves out 1 whose repeat hadn't ended.", "products_less_reactants": {"enthalpy_at_298_K_kJ_per_mol": {"ωB97M-V": -55.4, "PBE0-D3(BJ)": -51.1, "r²SCAN-D4": -56.3, "ωB97M(2)": -47.5, "CCSD(T)": -42.5}, "agreement": "The 5 values agree on its sign. They span 14 kJ/mol, or 25% of ωB97M-V's.", "its_parts_kJ_per_mol": {"ωB97M-V electronic energy": -57.6, "spin–orbit shift": 0.0, "PBE0-D3(BJ) zero-point energy": 6.2, "heating to 298 K": -3.9}, "PBE0-D3(BJ)_entropy_at_298_K_J_per_mol_K": 24, "ωB97M-V_Gibbs_energy_at_1_bar_kJ_per_mol": {"298 K": -63, "500 K": -69, "700 K": -75}, "D3(BJ)_dispersion's_part_of_PBE0's_value_kJ_per_mol": 16.0}, "barrier": {"path": "One step, in the reactant's spin, in which one molecule of the co-reactant binds to the centre, and passes a hydrogen to the leaving ligand's donor atom. No other mechanism was searched, and one may be faster. Any complex of the two reactants isn't calculated here. Where a Lewis acid meets a base such as NH3 or H2O, the barrier from their complex can be higher by 100 kJ/mol or more.", "search": "It's the lowest found in 40 tries with the learned potential OrbMol-v2, refined in PBE0-D3(BJ). Only the potential's own saddle, which lies close by, was followed downhill to both sides.", "check_against_measurements": "This kind of step is unchecked, as the check had no such case. A check on 9 measured activation energies (of β-hydride elimination from alkyls of B, Al and Ga, and of the decay of SiH4, Si2H6 and GeH4) missed its marks, as only 5 gave a saddle in PBE0. With ωB97M-V added for such saddles, 9 of the same cases give one, and ωB97M-V is off by a mean of 10 kJ/mol (6.3%), and most on Si2H6, whose saddle lies under its products. Its changes between like molecules are 83% off, and too few are clear for a verdict.", "from_the_separate_reactants_to_the_saddle_without_tunnelling": {"enthalpy_at_298_K_kJ_per_mol": {"ωB97M-V": 24.1, "PBE0-D3(BJ)": 21.9, "r²SCAN-D4": 12.9, "ωB97M(2)": 23.3, "CCSD(T)": 24.8}, "agreement": "The 5 values agree on its sign. They span 12 kJ/mol, or 49% of ωB97M-V's.", "its_parts_kJ_per_mol": {"ωB97M-V electronic energy": 28.4, "spin–orbit shift": 0.0, "PBE0-D3(BJ) zero-point energy": 3.2, "heating to 298 K": -7.5}, "PBE0-D3(BJ)_entropy_at_298_K_J_per_mol_K": -180, "ωB97M-V_Gibbs_energy_at_1_bar_kJ_per_mol": {"298 K": 78, "500 K": 113, "700 K": 147}, "D3(BJ)_dispersion's_part_of_PBE0's_value_kJ_per_mol": -16.9}, "saddle_in_PBE0-D3(BJ)": {"imaginary_wavenumber_cm⁻¹": 556, "breaking": [{"bond": "O–H", "length_Å": 1.122, "order": 0.49}, {"bond": "Ti–N", "length_Å": 2.175, "order": 0.49}], "forming": [{"bond": "N–H", "length_Å": 1.366, "order": 0.35}, {"bond": "Ti–O", "length_Å": 2.339, "order": 0.25}], "moving_hydrogen's_intrinsic_charge_e": 0.33, "centre's_intrinsic_charge_e": 1.33, "atoms_Å": "Ti 0.000 0.000 0.000; C -2.008 -0.938 0.892; C -1.184 -0.555 1.973; C -1.046 0.845 1.942; C -1.770 1.325 0.837; C -2.370 0.221 0.191; H -2.261 -1.946 0.605; H -0.716 -1.216 2.684; H -0.462 1.441 2.624; H -1.827 2.358 0.534; H -2.952 0.248 -0.717; C -1.040 1.993 -2.191; N -0.107 1.110 -1.554; C 1.009 0.852 -2.430; H -1.913 2.177 -1.571; H -0.577 2.966 -2.417; H -1.390 1.580 -3.149; H 1.722 0.159 -1.980; H 1.566 1.772 -2.657; H 0.682 0.426 -3.391; C 2.499 -1.895 -0.077; N 1.089 -1.866 0.251; C 0.799 -2.903 1.215; H 2.751 -1.137 -0.818; H 2.787 -2.876 -0.481; H 3.137 -1.709 0.797; H 1.227 -3.865 0.897; H -0.275 -3.049 1.326; H 1.217 -2.688 2.211; C 1.830 2.330 0.483; N 1.543 0.937 0.713; C 2.155 0.528 1.951; H 1.396 2.670 -0.454; H 2.915 2.505 0.453; H 1.432 2.969 1.290; H 1.833 1.163 2.794; H 3.250 0.609 1.901; H 1.903 -0.502 2.198; O -0.538 -1.699 -1.515; H 0.305 -2.034 -0.854; H -0.247 -1.550 -2.415"}}, "rates": {"method": "Transition-state theory for this one path, with no tunnelling or recrossing, for a free precursor molecule in 100 Pa of the co-reactant. It's capped where the step or its reverse would outrun the collisions of hard spheres 5 Å across. Where the two bind by over about 90 kJ/mol, most of the precursor can be held as their complex, and reacts more slowly than this. It's the forward rate alone, in the high-pressure limit, so a small molecule at a reactor's pressure can be far slower, and a surface far faster. The rates aren't checked against measurements, and an error of 10 kJ/mol changes one 8-fold at 300 °C. The methods share their entropies, whose error can be tenfold too, and isn't in the spread.", "200 °C": {"log10_of_the_rate_per_s": {"ωB97M-V": -2.0, "PBE0-D3(BJ)": -1.7, "r²SCAN-D4": -0.7, "ωB97M(2)": -1.9, "CCSD(T)": -2.0}, "spread_across_methods_in_powers_of_ten": 1.3, "in_ωB97M-V": {"set_by": "the saddle", "ΔH_kJ_per_mol": 24, "log10_of_the_prefactor_of_exp(−ΔH/RT)_per_s": 0.7}}, "300 °C": {"log10_of_the_rate_per_s": {"ωB97M-V": -1.4, "PBE0-D3(BJ)": -1.2, "r²SCAN-D4": -0.3, "ωB97M(2)": -1.3, "CCSD(T)": -1.4}, "spread_across_methods_in_powers_of_ten": 1.1, "in_ωB97M-V": {"set_by": "the saddle", "ΔH_kJ_per_mol": 24, "log10_of_the_prefactor_of_exp(−ΔH/RT)_per_s": 0.8}}, "400 °C": {"log10_of_the_rate_per_s": {"ωB97M-V": -0.9, "PBE0-D3(BJ)": -0.8, "r²SCAN-D4": -0.1, "ωB97M(2)": -0.9, "CCSD(T)": -1.0}, "spread_across_methods_in_powers_of_ten": 0.9, "in_ωB97M-V": {"set_by": "the saddle", "ΔH_kJ_per_mol": 25, "log10_of_the_prefactor_of_exp(−ΔH/RT)_per_s": 1.0}}}, "species": [{"species": "TiCp(NMe2)3", "name": "(cyclopentadienyl)tris(dimethylamido)titanium", "formula": "C11H23N3Ti", "spin": "singlet", "starts_relaxed": {"by the learned potential": 32, "by DFT, until clearly higher": 1}, "in_PBE0-D3(BJ)": {"bonds_to_the_centre": [{"ligand": "Cp", "count": 1, "binds": "by 5 of its 5 possible donor atoms", "distances_Å": {"Ti–C": [2.398, 2.406, 2.423, 2.423, 2.426]}, "sum_of_those_bonds'_orders": 0.98, "ligand's_intrinsic_charge_e": -0.41}, {"ligand": "NMe2", "count": 3, "distances_Å": {"Ti–N": 1.914}, "bond_order": 1.0, "relaxed_force_constant_N_per_m": 287, "ligand's_intrinsic_charge_e": -0.29}], "angles_degrees": {"Cp–Ti–N": [114, 116, 118], "N–Ti–N": [100, 101, 104]}, "centre's_charge_e": {"intrinsic": 1.3, "Bader": 2.04}, "dipole_moment_D": 0.3, "highest_filled_level_eV": -5.57, "orbital_gap_eV": 4.82, "zero_point_energy_kJ_per_mol": 867.5, "entropy_at_298_K_J_per_mol_K": 587, "strongest_harmonic_infrared_bands_[cm⁻¹,km/mol]": [[996, 369], [1279, 119], [2957, 392], [2966, 429], [2997, 217]], "atoms_Å": "Ti 0.000 0.000 0.000; C -2.098 -1.145 0.419; C -1.461 -0.974 1.669; C -1.380 0.403 1.929; C -1.965 1.088 0.841; C -2.418 0.129 -0.084; H -2.305 -2.081 -0.074; H -1.076 -1.761 2.299; H -0.929 0.864 2.794; H -2.033 2.160 0.737; H -2.892 0.331 -1.031; C -0.766 1.635 -2.371; N -0.024 0.522 -1.841; C 0.642 -0.191 -2.903; H -1.235 2.218 -1.578; H -0.108 2.316 -2.930; H -1.553 1.309 -3.068; H 1.196 -1.043 -2.513; H 1.346 0.462 -3.440; H -0.078 -0.566 -3.646; C 2.423 -1.590 -0.171; N 0.988 -1.649 0.016; C 0.595 -3.023 0.190; H 2.760 -0.564 -0.307; H 2.730 -2.172 -1.054; H 2.955 -2.019 0.691; H 0.855 -3.623 -0.694; H -0.474 -3.124 0.352; H 1.114 -3.481 1.046; C 1.817 2.413 0.051; N 1.304 1.229 0.683; C 1.785 1.104 2.034; H 1.484 2.471 -0.984; H 2.918 2.420 0.056; H 1.495 3.330 0.569; H 1.441 1.927 2.680; H 2.884 1.112 2.061; H 1.458 0.164 2.482"}}, {"species": "H2O", "name": "water", "formula": "H2O", "smiles": "O", "spin": "singlet"}, {"species": "TiCp(NMe2)2(OH)", "name": "(cyclopentadienyl)bis(dimethylamido)(hydroxo)titanium", "formula": "C9H18N2OTi", "spin": "singlet", "starts_relaxed": {"by the learned potential": 32, "by DFT, until clearly higher": 2}, "in_PBE0-D3(BJ)": {"bonds_to_the_centre": [{"ligand": "Cp", "count": 1, "binds": "by 5 of its 5 possible donor atoms", "distances_Å": {"Ti–C": [2.36, 2.369, 2.372, 2.412, 2.416]}, "sum_of_those_bonds'_orders": 1.07, "ligand's_intrinsic_charge_e": -0.37}, {"ligand": "NMe2", "count": 1, "distances_Å": {"Ti–N": 1.913}, "bond_order": 0.96, "relaxed_force_constant_N_per_m": 274, "ligand's_intrinsic_charge_e": -0.3}, {"ligand": "NMe2", "count": 1, "distances_Å": {"Ti–N": 1.901}, "bond_order": 1.0, "relaxed_force_constant_N_per_m": 298, "ligand's_intrinsic_charge_e": -0.26}, {"ligand": "OH", "count": 1, "distances_Å": {"Ti–O": 1.841}, "bond_order": 0.93, "relaxed_force_constant_N_per_m": 291, "ligand's_intrinsic_charge_e": -0.42}], "angles_degrees": {"Cp–Ti–N": [113, 118], "Cp–Ti–O": [115], "N–Ti–N": [100], "N–Ti–O": [101, 108]}, "centre's_charge_e": {"intrinsic": 1.35, "Bader": 2.09}, "dipole_moment_D": 1.09, "highest_filled_level_eV": -5.62, "orbital_gap_eV": 4.91, "zero_point_energy_kJ_per_mol": 687.4, "entropy_at_298_K_J_per_mol_K": 528, "strongest_harmonic_infrared_bands_[cm⁻¹,km/mol]": [[514, 166], [580, 158], [988, 177], [2945, 269], [3001, 196]], "atoms_Å": "Ti 0.000 0.000 0.000; C -1.838 1.555 -0.138; C -1.565 1.374 1.225; C -0.256 1.841 1.475; C 0.273 2.329 0.263; C -0.699 2.140 -0.738; H -2.746 1.267 -0.644; H -2.227 0.922 1.948; H 0.261 1.805 2.422; H 1.261 2.738 0.121; H -0.581 2.385 -1.782; C 2.814 0.041 0.715; N 1.876 -0.077 -0.369; C 2.475 0.226 -1.638; H 3.678 -0.619 0.556; H 3.207 1.066 0.824; H 2.350 -0.248 1.660; H 1.759 0.069 -2.446; H 2.828 1.270 -1.697; H 3.349 -0.415 -1.823; C -1.495 -0.390 -2.714; N -0.674 -0.772 -1.601; C -0.256 -2.155 -1.720; H -1.796 0.653 -2.652; H -0.959 -0.526 -3.665; H -2.406 -1.004 -2.774; H 0.343 -2.308 -2.629; H 0.350 -2.460 -0.867; H -1.123 -2.828 -1.773; O -0.136 -1.245 1.349; H -0.646 -1.206 2.154"}}, {"species": "HNMe2", "name": "dimethylamine", "formula": "C2H7N", "smiles": "CNC", "spin": "singlet"}], "run_times": ["search over shapes, conformers and spins, with the learned potential OrbMol-v2, 4 runs (3 to 38 atoms): 13 to 337 s each on 4 vCPUs (AMD EPYC).", "PBE0-D3(BJ) relaxations and vibrations, in the DFT code, 2 runs (31 to 38 atoms): 361 to 400 s each on 16 vCPUs (AMD EPYC).", "single points in four functionals, with PBE0's charges and bond orders, in the DFT code, 3 runs (31 to 41 atoms): 213 to 463 s each on 16 vCPUs (AMD EPYC).", "PBE0-D3(BJ) relaxations and vibrations, in the DFT code, 2 runs (3 to 10 atoms): 7 to 17 s each on 4 vCPUs (AMD EPYC).", "single points in four functionals, with PBE0's charges and bond orders, in the DFT code, 2 runs (3 to 10 atoms): 13 to 28 s each on 4 vCPUs (AMD EPYC).", "CCSD(T) in a triple-zeta basis, and MP2 in a quadruple-zeta one, in the DFT code, 2 runs (31 to 38 atoms): 78 to 118 s each on one H200.", "CCSD(T) in a triple-zeta basis, and MP2 in a quadruple-zeta one, in the DFT code (3 atoms): 3 s on 4 vCPUs (AMD EPYC).", "CCSD(T) in a triple-zeta basis, and MP2 in a quadruple-zeta one, in the DFT code (10 atoms): 11 s on 8 vCPUs (AMD EPYC).", "search for the saddle point, with the learned potential OrbMol-v2 (41 atoms): 2,458 s on 4 vCPUs (AMD EPYC).", "PBE0-D3(BJ) saddle search and vibrations, in the DFT code (41 atoms): 561 s on 16 vCPUs (AMD EPYC).", "CCSD(T) in a triple-zeta basis, and MP2 in a quadruple-zeta one, in the DFT code (41 atoms): 247 s on one H100."]}